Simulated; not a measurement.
{"formula": "AlTi4N3", "space_group": "P6_3/mmc", "property": "Seebeck coefficient against doping and temperature", "of": {"carriers": "electrons"}, "method": {"name": "Boltzmann equation at a constant relaxation time, on HSE06's bands with spin–orbit coupling, as our own script fitted them to its levels and r²SCAN's", "program": "The DFT code and BoltzTraP2 26.3.1", "known_error": "In our tests on five undoped semimetals at 300 K, it had the wrong sign in two, and missed the measured coefficients by 8 to 79 μV/K, while it gave another, Fe₂VAl, a false gap of about 1 eV. Our only test on a doped crystal whose bands overlap by over 0.1 eV in r²SCAN was Cu₃SbSe₄, which is really a semiconductor, and there it missed measured coefficients by up to 370 μV/K. Our checks add no k-points between the lines that a note describes, so a value can occasionally be off by several times what they show, above all where many bands cross near an edge, as in a supercell."}, "notes": ["Each mass is that of one parabolic band with as many electrons and the same conductivity or Seebeck coefficient. Those are of the electrons alone, and count the undoped crystal's own among them.", "The values without an axis are for grains of all orientations side by side.", "While one sign of carrier conducts, the coefficient depends on how the relaxation time changes with energy, and not on its length. The second set of values has scattering in proportion to the density of states, which in doped crystals missed measurements by more, nearly always falling short, and sometimes had the wrong sign. Among undoped semimetals it had the measured sign in CoSi, NbP, NbAs and TaAs, but on r²SCAN's bands not in Fe₂VAl.", "Doping only moves the Fermi level in the static crystal's bands, which is crude at 10²¹ per cm³. Phonon drag and polarons are left out, and whether the crystal can be so doped or so heated isn't calculated."], "caution": "Some of these results are doubtful; see the notes after them.", "values": {"net_doping_per_cm3": [1e+18, 1e+19, 1e+20, 1e+21], "seebeck_coefficient_microvolt_per_K": {"300 K": [4, 4, 2, -31], "600 K": [-16, -16, -19, -47], "900 K": [-33, -34, -36, -54]}, "seebeck_coefficient_with_scattering_by_density_of_states_microvolt_per_K": {"300 K": [-22, -22, -22, -10], "600 K": [-28, -28, -27, -14], "900 K": [-26, -26, -26, -16]}, "seebeck_coefficient_by_axis_microvolt_per_K": {"a": {"300 K": [1, 1, -2, -41], "600 K": [-27, -28, -31, -61], "900 K": [-49, -49, -51, -69]}, "c": {"300 K": [9, 9, 8, -9], "600 K": [6, 5, 4, -13], "900 K": [-2, -2, -3, -15]}}, "conductivity_over_relaxation_time_1e18_per_ohm_m_s": {"300 K": [78, 78, 78, 94], "600 K": [85, 85, 86, 100], "900 K": [95, 95, 96, 110]}, "conductivity_over_relaxation_time_by_axis_1e18_per_ohm_m_s": {"a": {"300 K": [74, 74, 74, 98], "600 K": [83, 83, 84, 110], "900 K": [96, 96, 97, 120]}, "c": {"300 K": [86, 86, 85, 85], "600 K": [89, 89, 88, 90], "900 K": [93, 93, 93, 95]}}, "undoped_seebeck_coefficient_microvolt_per_K": {"300 K": 4, "600 K": -16, "900 K": -33}, "undoped_seebeck_coefficient_with_scattering_by_density_of_states_microvolt_per_K": {"300 K": -22, "600 K": -28, "900 K": -26}, "undoped_seebeck_coefficient_by_axis_microvolt_per_K": {"a": {"300 K": 1, "600 K": -27, "900 K": -49}, "c": {"300 K": 9, "600 K": 6, "900 K": -1}}, "undoped_conductivity_over_relaxation_time_1e18_per_ohm_m_s": {"300 K": 78, "600 K": 85, "900 K": 95}, "undoped_conductivity_over_relaxation_time_by_axis_1e18_per_ohm_m_s": {"a": {"300 K": 74, "600 K": 83, "900 K": 96}, "c": {"300 K": 86, "600 K": 89, "900 K": 93}}, "undoped_carriers_of_each_sign_per_cm3": {"300 K": 4.5e+20, "600 K": 5.8e+20, "900 K": 8e+20}, "fermi_level_above_the_conduction_band_bottom_eV": {"300 K": [0.27, 0.28, 0.28, 0.38], "600 K": [0.28, 0.28, 0.29, 0.37], "900 K": [0.28, 0.28, 0.29, 0.36]}, "conductivity_mass_in_electron_masses": {"300 K": [0.3, 0.3, 0.3, 0.35], "600 K": [0.33, 0.33, 0.33, 0.38], "900 K": [0.38, 0.38, 0.39, 0.44]}, "seebeck_mass_in_electron_masses": {"300 K": [0.97, 0.97, 1.0, 1.7], "600 K": [1.2, 1.2, 1.3, 1.6], "900 K": [1.4, 1.4, 1.4, 1.6]}, "highest_power_factor_over_relaxation_time_1e10_W_per_m_K2_s": {"300 K": 9.1, "600 K": 22, "900 K": 32}, "doping_at_that_power_factor_per_cm3": {"300 K": 1e+21, "600 K": 1e+21, "900 K": 1e+21}, "seebeck_coefficient_at_that_power_factor_microvolt_per_K": {"300 K": -31, "600 K": -47, "900 K": -54}, "overlap_of_these_bands_eV": 0.46}, "structure": {"cell": {"a": 2.98, "c": 23.405}, "sites": [["Al", "2c", "1/3", "2/3", 0.25], ["Ti", "4e", 0, 0, 0.1544], ["Ti", "4f", "1/3", "2/3", 0.0539], ["N", "2a", 0, 0, 0], ["N", "4f", "1/3", "2/3", 0.6052]], "relaxed_in": "r²SCAN", "starting_structure": "a measured one from the Crystallography Open Database"}, "ground_state": {"method": "r²SCAN", "program": "dft", "energy_above_hull_meV_per_atom": 0, "magnetic_order": "none"}, "notes_on_the_results": {"notes": ["The bands are r²SCAN's, corrected by a fit to HSE06's own levels at 49 k-points. Near the edges the fit misses a point that is left out of it by about 7 meV, on average.", "The bands have an overlap of 0.46 eV. A narrow gap or an overlap can change much with the method, and these results with it. HSE06 was made self-consistent on a thin k-mesh, which can widen a narrow gap by about 0.05 eV.", "The sums count the calculated bands' states within 1.2 eV of the band edges, with BoltzTraP2's limit on the Fermi function's argument (fd._FD_XMAX) set to 60. For the second set, our script finds the mean squared velocity at each energy in bins of 0.005 meV, on up to eight randomly shifted k-meshes.", "BoltzTraP2 interpolated the bands from 1,829 k-points that symmetry leaves distinct, and misses further points near the edges by about 3 meV. The crystal's lattice planes lie up to 23.4 Å apart, so each k-point near a band edge was put on a line of 16 across the zone, at right angles to those planes. As a check, the sums were repeated with lines of half as many, and with a Fourier series that is smoother from one line to the next, and on a coarser mesh of the interpolated bands, each time with other random shifts. That changes the given tables of Seebeck coefficients and conductivities by 2% or less, with a coefficient's size taken as at least 86 μV/K and at most 500.", "If the real crystal has a gap, even HSE06 may leave it too narrow or closed, since the structure was relaxed without one, which can move the bonds that set it.", "The undoped crystal's own electrons and holes change the coefficient by 10 μV/K or more up to 10²¹ per cm³ at 300 K, up to 10²¹ at 600 K and up to 10²¹ at 900 K, and the second set's often at heavier doping and lower temperature too. Those values, of which some even have their sign reversed, hang on the overlap, and on giving electrons and holes the same relaxation time.", "The undoped values hang on the overlap, and the coefficient above all on the assumption that electrons and holes have the same relaxation time. At 300 K the two sets disagree even in its sign, so the bands alone don't settle it.", "The highest power factor is sought among the dopings of 10¹⁷ to 10²¹ per cm³ that give the coefficient the carriers' own sign, and leave the Fermi level within 0.5 eV of the overlap. At 300, 600 and 900 K it is still rising at one of those limits. At 300, 600 and 900 K its coefficient is under 100 μV/K in size, so the carriers' own conduction of heat would leave a poor thermoelectric.", "The remaining notes are on the crystal's structure and ground state.", "The ground state's bands, in r²SCAN, touch or overlap only slightly, and that functional can close a real gap."]}, "run_times": {"this_property": ["r²SCAN+SOC single point with band energies, 24 runs (16 atoms, 392 k-points): from 32 s (bands at 7 k-points) to 6.0 min (bands at 93 k-points) on 16 vCPUs, summing to 74 min.", "Gaussian-process model of a hybrid's correction to the bands, 4 runs: 2 to 4 s each on 4 vCPUs (AMD EPYC), summing to 12 s.", "HSE06+SOC single point with band energies, 4 runs (16 atoms, 36 k-points, light settings): from 5.2 min (bands at 9 k-points) to 8.1 min (bands at 12 k-points) on 16 vCPUs (AMD EPYC), summing to 26 min.", "BoltzTraP2, band interpolation and Boltzmann transport, 4 runs (16 atoms, 16 bands): from 2.4 min to 3.3 min (both of those: 1,829 irreducible k-points) on 4 vCPUs (AMD EPYC), summing to 11 min.", "Together these used 27 vCPU-hours."]}}